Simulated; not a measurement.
{"formula": "Au3Zn", "space_group": "I4_1/acd", "property": "optical response and colour of a metal", "method": {"name": "r²SCAN", "program": "dft", "known_error": "In our tests on 21 metals, its reflectance near 633 nm missed the measured one by 4 percentage points in the median, but by 19 to 28 in copper, TiN and AuAl₂, and in an earlier test by 38 in VN."}, "notes": ["The spectrum is that of independent particles, without local fields or spin–orbit coupling. The free electrons' damping isn't calculated, but taken as 0.1 eV. The transitions between bands are smeared by 0.1 eV, and their lifetimes, which would smooth peaks and dips, are left out.", "A reflectance is a flat surface's at normal incidence, and the colour is that of its mirror reflection in daylight. They and ε are means over polarisations. The film is free-standing and has that mean ε, and the sunlight is AM1.5G. The sphere is far smaller than the wavelength, and a value for a range is a mean over photon energy.", "r²SCAN puts the filled d bands of Au too high, so any transitions from them begin too low, in a true metal by some tenths of an eV.", "The lowest plasmon is taken as the first energy at which ε₁ rises through zero with an ε₂ under 2, or under 5 if that zero is sharp."], "values": {"unscreened_plasma_energy_of_free_electrons_eV": 4.83, "polarisation_of_plasmon_and_onset": "none, as they are those of the mean ε", "lowest_plasmon_eV": null, "interband_onset_eV": null, "reflectance_percent": {"450 nm": 58, "550 nm": 66, "633 nm": 81, "650 nm": 83}, "permittivity_at_633_nm": {"ε1": -16, "ε2": 7.8}, "interband_ε2": {"0.5 eV": 140, "0.75 eV": 121, "1 eV": 75, "1.25 eV": 34, "1.5 eV": 17, "2 eV": 7.5, "3 eV": 8.7, "5 eV": 4.7}, "plasmonic_quality_−ε1/ε2_at_633_nm": 2.0, "colour_CIELAB": {"L*": 86, "a*": 6, "b*": 9, "C*": 11}, "sunlight_absorbed_by_an_opaque_piece_percent": 22, "daylight_through_a_10_nm_film_percent": 36, "width_of_hyperbolic_range_eV": 0.0, "absorption_of_a_small_sphere_in_water_um2_per_um3": {"400 to 700 nm": 22, "700 to 1350 nm": 1.6}, "mean_interband_ε2_from_800_to_2500_nm": 75}, "structure": {"origin_choice": 2, "cell": {"a": 5.67, "c": 33.104}, "sites": [["Au", "16d", 0, 0.25, 0.3155], ["Au", "16e", 0.2488, 0, 0.25], ["Au", "16f", 0.18, 0.43, 0.125], ["Zn", "16d", 0, 0.25, 0.0565]], "relaxed_in": "r²SCAN", "starting_structure": "a measured one from the Crystallography Open Database"}, "ground_state": {"method": "r²SCAN", "program": "dft", "energy_above_hull_meV_per_atom": 0, "magnetic_order": "none"}, "notes_on_the_results": {"notes": ["The mean ε₁ first rises through zero at 5.76 eV, but with an ε₂ of 4.4 that is too damped to count as a plasmon. With such a loss a zero counts only if its width is under a fifth of its energy, and this one's width is more than that energy. The mean ε has no plasmon up to 22 eV.", "Up to 8 eV, the mean ε₂ of the transitions between bands has a local peak of 9.9 at 2.6 eV. It is already over 1 at 0.3 eV, the lowest energy that is looked at, so no onset is given.", "The absorption of a small sphere of it in water has no strong, clear peak between 0.5 and 5 eV, but rises to 82 μm² per μm³ by 5 eV. The sphere's plasmon needs ε₁ near −3.5 and a small ε₂.", "From 7.30 eV to 8 eV, the highest that is looked at, ε₁ is negative for one polarisation and positive for another, and that is the widest of several such stretches. But to count as hyperbolic it has to be larger in size than ε₂ in both, and no such range is 0.05 eV wide. Within that stretch it comes nearest at 7.76 eV, where ε is −0.09 + 3.8i across c and 0.23 + 3.8i along c."]}, "run_times": {"this_property": ["r²SCAN single point with independent-particle optics (32 atoms, 128 k-points, 64-point k-mesh for the optics, 438 bands, k·p interpolation between the k-points): 92 s on 16 vCPUs (AMD EPYC)."]}}